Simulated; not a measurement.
{"formula": "Sr6Mg2N", "space_group": "Fm-3m", "property": "magnetic moments under pressure", "method": {"name": "r²SCAN, from cells of slightly less and more volume with the shape and atoms relaxed, at 0 K", "program": "dft", "known_error": "In our tests of r²SCAN on three strongly magnetic metals, the net moment's fall with pressure was within 12% of the measured one in two of them, but three times too small in YFe₂, and in 29 crystals whose d ln m/d ln V was 1 or more, another meta-GGA found no magnetic order in half, and typically differed by a factor of two in the rest."}, "caution": "The crystal's structure or ground state is in some doubt; see the notes after the results.", "values": {"log_moment_slope_with_log_volume": -2.02, "hydrostatic_bulk_modulus_GPa": 21.1}, "structure": {"cell": {"a": 11.061}, "sites": [["Sr", "24e", 0.2351, 0, 0], ["Mg", "8c", 0.25, 0.25, 0.25], ["N", "4a", 0, 0, 0]], "relaxed_in": "r²SCAN", "starting_structure": "a guess, made by putting other elements into another crystal's structure, and relaxing or resizing it with learned potentials"}, "ground_state": {"method": "r²SCAN", "program": "dft", "energy_above_hull_meV_per_atom": 7, "magnetic_order": "ferromagnetic"}, "notes_on_the_results": {"notes": ["With 2% less and more volume (steps of 0.02 in ln V), and the shape and atoms relaxed, in the same magnetic order, the pressure changes by +0.44 and −0.41 GPa, which is a bulk modulus of 21.1 GPa.", "The integral of the spin density's size, which is 0.14 μB per atom, changes by +4.92% when squeezed and by −3.15% when stretched, so d ln m/d ln V is −2.02. The net moment changes by +0.091 and −0.064 μB per formula unit.", "The remaining notes are on the crystal's structure and ground state.", "DFT often gives a metal weak moments that the real one lacks, so this one's may not be real."]}, "run_times": {"this_property": ["r²SCAN relaxation in a fixed cell, 3 runs (9 atoms, 7×7×7 k-mesh, spin-polarised): from 14 s (1 step) to 16 s (3 steps) on 16 vCPUs (AMD EPYC), summing to 45 s."]}}